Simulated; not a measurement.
{"formula": "ZnAu2(CN)8·8H2O", "space_group": "P-1", "property": "orbital make-up of the electronic states", "method": {"name": "r²SCAN+rVV10, with Löwdin's projections of the states", "program": "our DFT code", "known_error": "In our tests on 61 crystals, our DFT code and VASP agreed within 0.05 eV on a centre and 1 point on a share nine times in ten, but another choice of orbitals often changes a share by 10 to 60% of itself, and typically moves a centre by 0.1 eV, or by 0.3 for an early metal's d and 0.7 for a metal's p."}, "notes": ["Our DFT code projects the states on free atoms' orbitals, made orthogonal by Löwdin's method, and our own script averages over energy, so counts and shares are approximate.", "A shell's centre is the mean energy of the middle 80% of its filled states, over all its element's atoms, and its marks are the means around their 10% and 90% points. Its count includes its share of the bonds, so a formally empty shell has one too.", "What a shell has below the lowest energy that is counted, as in the 2s bands of N, O and F, is left out, so its count can be short.", "In our tests against measurement (in arXiv:1505.05245 and arXiv:2007.11150), r²SCAN put the d states of Zn and Cd 1.6 to 3.2 eV too high.", "Energies are from the valence-band top, and states are counted down to −12 eV, or −17 for Zn 3d. A shell may have gaps between its marks, so its centre is a mean and needn't be a level. Weight in a distant band can pull a mark far out, and the centre too.", "The shares of the highest filled and the lowest empty state are means over any states that are degenerate with them. Those within 0.3 eV can differ, since a flatter band nearby can outweigh that state.", "These states are calculated without spin–orbit coupling, which would split Au 5d.", "The remaining notes are on the crystal's structure and ground state.", "In our tests on compounds of Rh, Ir, Pd, Pt or Au with oxygen or a halogen, the gap in r²SCAN+rVV10 was typically 30 to 50% narrower than HSE06's, which may itself be too wide."], "caution": "Some of these results are doubtful; see the notes after them.", "structure": {"cell": {"a": 6.369, "b": 8.289, "c": 10.159, "alpha": 93.61, "beta": 104.9, "gamma": 99.47}, "sites": [["Zn", "1a", 0, 0, 0], ["Au", "1f", 0.5, 0, 0.5], ["Au", "1g", 0, 0.5, 0.5], ["C", "2i", 0.01, 0.4241, 0.6832], ["C", "2i", 0.0967, 0.7309, 0.5893], ["C", "2i", 0.3233, 0.0063, 0.3081], ["C", "2i", 0.4531, 0.2246, 0.5519], ["O", "2i", 0.0151, 0.2547, 0.0304], ["O", "2i", 0.2613, 0.0285, 0.9123], ["O", "2i", 0.3974, 0.4476, 0.163], ["O", "2i", 0.4154, 0.7034, 0.0027], ["N", "2i", 0.0215, 0.3826, 0.7906], ["N", "2i", 0.1523, 0.8645, 0.642], ["N", "2i", 0.2242, 0.0099, 0.1966], ["N", "2i", 0.4291, 0.3553, 0.5834], ["H", "2i", 0.0195, 0.3016, 0.9439], ["H", "2i", 0.1461, 0.3202, 0.0986], ["H", "2i", 0.2307, -0.0051, 0.8148], ["H", "2i", 0.2672, 0.7299, 0.9752], ["H", "2i", 0.3834, 0.1248, 0.9384], ["H", "2i", 0.4051, 0.6181, 0.0651], ["H", "2i", 0.4702, 0.4932, 0.2576], ["H", "2i", 0.4975, 0.3906, 0.1259]], "relaxed_in": "r²SCAN+rVV10", "starting_structure": "a measured one from the Crystallography Open Database"}, "values": {"filled_shells": {"Zn 3d": {"electrons_per_atom": 10.0, "centre_eV": -3.17, "lower_mark_eV": -4.8, "upper_mark_eV": -0.9}, "Au 5d": {"electrons_per_atom": 9.0, "centre_eV": -4.77, "lower_mark_eV": -8.7, "upper_mark_eV": -1.8}, "C 2p": {"electrons_per_atom": 2.6, "centre_eV": -3.14, "lower_mark_eV": -7.5, "upper_mark_eV": -1.5}, "O 2p": {"electrons_per_atom": 5.0, "centre_eV": -3.19, "lower_mark_eV": -6.9, "upper_mark_eV": -0.6}, "N 2p": {"electrons_per_atom": 3.6, "centre_eV": -2.39, "lower_mark_eV": -4.9, "upper_mark_eV": -1.4}, "H 1s": {"electrons_per_atom": 0.4, "centre_eV": -6.3, "lower_mark_eV": -7.1, "upper_mark_eV": -3.5}}, "shares_within_0.3_eV_of_the_valence_band_top_percent": {"O 2p": 77, "Zn 3d": 19, "the rest": 2}, "shares_within_0.3_eV_of_the_conduction_band_bottom_percent": {"Au 5d": 22, "C 2p": 20, "N 2p": 11, "H 1s": 1, "the rest": 45}, "shares_of_the_highest_filled_state_percent": {"O 2p": 80, "Zn 3d": 18, "the rest": 2}, "shares_of_the_lowest_empty_state_percent": {"Au 5d": 20, "C 2p": 20, "N 2p": 14, "H 1s": 1, "the rest": 45}}, "ground_state": {"method": "r²SCAN+rVV10", "program": "our DFT code", "energy_above_hull_meV_per_atom": 298, "magnetic_order": "none"}, "notes_on_the_results": {"notes": ["The rest of the states lies in shells that aren't named, such as most elements' outer s, or in no orbital, as between the atoms. At the conduction-band bottom it is so large that the named shells are a poor description. Most metals' empty p shells aren't projected on, so their neighbours' counts and shares take in part of that weight.", "The remaining notes are on the crystal's structure and ground state.", "Its volume ends 6% smaller than in the measured structure from which it began. The calculation leaves out thermal and zero-point expansion."]}, "run_times": {"this_property": ["Our DFT code, r²SCAN+rVV10 single point with density of states (43 atoms, 36 k-points, 378-point k-mesh for the density of states): 77 s on 16 vCPUs (AMD EPYC)."]}}